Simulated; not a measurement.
{"series": "SiH3N(CH3)2* → N(CH3)2* + SiH3* on CoSi₂(111)", "what_changes": "the layer that covers the face", "about": "These values are gathered from the members' own records, and the series may have further members that aren't given here. A pair of members is compared in the methods that have both. The methods disagree on it if two put it in opposite orders, each by more than any stated margin, and it's otherwise too close to tell if one is within that margin. Signs are counted likewise. A percentage is null where the mean size is within the margin. Agreement between methods doesn't show that they're right.", "quantities": [{"quantity": "the top above the free molecule, in eV", "methods_and_checks": ["Plane-wave PAW DFT. rev-vdW-DF2 made the structures and vibrations, from starts that learned potentials proposed, and r²SCAN+rVV10, optB88-vdW and RPBE are single points on those structures. optB88-vdW is close kin to rev-vdW-DF2, so their agreement shows little. RPBE has no dispersion, so it binds large fragments too weakly, to the slab and to each other. A star marks what is adsorbed. Energies are electronic, with no zero-point energy unless they say so. PET-MAD ran with D3 dispersion. A covered cell keeps its whole layer, and no barrier to getting through that is counted. Against 15 barriers of small molecules on Ru, Rh, Ir and NiAl, derived from measurements (three are those of functionals that match molecular beams, one of them RPBE), the mean absolute error was 0.41 eV (46% of the mean size) in rev-vdW-DF2, 0.50 (55%) in r²SCAN+rVV10, 0.35 (39%) in optB88-vdW and 0.16 (18%) in RPBE. On average rev-vdW-DF2 put the 7 from the gas 0.56 eV (77%) too low, the 5 splittings on the surface 0.29 eV (31%) too low and the 3 recombinations 0.28 eV (22%) too high. In rev-vdW-DF2, 29 differences between them of over 0.2 eV (0.87 on average) were 58% off, and 86% had the right sign. So rev-vdW-DF2 missed our pass mark (0.2 eV and 25%, with differences under 50% off and 85% right in sign). RPBE met it. Trends between faces are barely tested. No measured case had a halogen, a precursor or a large ligand, or was on Mo or a silicide. That check is of clean faces. Among spectators only two values were checked, water's binding among O on Ru and CO's barrier to burning among O on Rh (with 0.44 of a layer, against the measured 0.5), and the mean absolute error was 0.18 eV (20% of the mean size) in rev-vdW-DF2, 0.33 (37%) in r²SCAN+rVV10, 0.18 (21%) in optB88-vdW and 0.27 (30%) in RPBE. These are too few for a pass."], "members": [{"member": "none", "note": "On the lowest proposed path DFT couldn't converge this step's saddle, so the barrier is only an estimate, which may be too high or too low.", "rev-vdW-DF2": -0.3, "r²SCAN+rVV10": -0.42, "optB88-vdW": -0.26, "RPBE": 0.69}, {"member": "Me-amd*, 4 in the cell, or 2.7 a nm² (Me-amd is N,N'-dimethylacetamidinate, C4H9N2)", "note": "On the lowest proposed path DFT couldn't converge this step's saddle, so the barrier is only an estimate, which may be too high or too low. Its own record lists doubts. ", "r²SCAN+rVV10": 0.62, "optB88-vdW": 0.63, "RPBE": 2.81}, {"member": "(EtCp)*, 5 in the cell, or 3.4 a nm² (EtCp is ethylcyclopentadienyl, C7H9)", "note": "Its own record lists doubts. ", "rev-vdW-DF2": 1.12, "r²SCAN+rVV10": 1.03, "optB88-vdW": 0.86, "RPBE": 2.93}, {"member": "acac*, 5 in the cell, or 3.4 a nm² (acac is acetylacetonate, C5H7O2)", "note": "Its own record lists doubts. ", "r²SCAN+rVV10": 1.26, "optB88-vdW": 1.23, "RPBE": 3.83}, {"member": "Co*, 6 in the cell, or 5.4 a nm²", "note": "Its own record lists doubts.", "rev-vdW-DF2": -1.58, "r²SCAN+rVV10": -1.57, "optB88-vdW": -1.46, "RPBE": -0.42}, {"member": "Si*, 18 in the cell, or 16.1 a nm²", "note": "Its own record lists doubts.", "rev-vdW-DF2": -0.38, "r²SCAN+rVV10": -0.57, "optB88-vdW": -0.39, "RPBE": 0.74}]}]}